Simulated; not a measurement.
{"formula": "YFeGa", "space_group": "C2/m", "property": "magnetic ground state among collinear orders", "method": {"name": "r²SCAN", "program": "dft", "known_error": "On metals of V to Ni other than oxides and halides in our tests, it told rightly whether a magnet has a net moment or is an antiferromagnet in 82 of 96, made strong magnets' net moments 14% too large on average, and gave moments to 13 of 22 that have no magnetic order. Its competing phases and elements may have used any of our builds. Put on one zero, their energies agreed within 0.13 meV per atom in nine of ten, but about one magnetic run in fifty ended in another state."}, "notes": ["The moments are spins alone, and a site's is that within a sphere whose radius is about 0.4 of its atom's shortest bond.", "Moments that are too large can reverse the polarisation's sign, as they do in iron.", "r²SCAN puts the magnetic metals Cr, Fe and Co too low in energy beside many of their compounds, so one that has been made can seem unstable, most of all where that element is among its competing phases.", "In our tests r²SCAN made most magnetic metals' net moments too large, a few by over half. A weak moment can be several times too large, and even a large one may not be real."], "caution": "Some of these results are doubtful; see the notes after them.", "values": {"magnetic_order": "ferromagnetic", "kind_of_order_is_decided_in_this_method": false, "net_moment_μB_per_formula_unit": 1.8, "magnetisation_T": 0.36, "site_moments_μB": {"Y": -0.14, "Fe": 2.27, "Ga": -0.04}, "spin_polarisation_at_fermi_level_percent": -24, "list_of_orders": [{"order": "parallel spins", "energy_meV_per_magnetic_atom": 0}, {"order": "spins opposed in none of the Fe–Fe pairs at 2.42 Å, all at 4.67 Å and none at 5.24 Å", "energy_meV_per_magnetic_atom": 4.6}, {"order": "spins opposed in none of the Fe–Fe pairs at 2.42 Å, half at 4.67 Å and half at 5.24 Å", "energy_meV_per_magnetic_atom": 13.8}, {"order": "spins opposed in none of the Fe–Fe pairs at 2.42 Å, all at 4.67 Å and all at 5.24 Å", "energy_meV_per_magnetic_atom": 26}, {"order": "spins opposed in all of the Fe–Fe pairs at 2.42 Å, all at 4.67 Å and none at 5.24 Å", "energy_meV_per_magnetic_atom": 191}]}, "structure": {"cell": {"a": 11.478, "b": 4.057, "c": 5.121, "beta": 102.12}, "sites": [["Y", "4i", 0.1169, 0, 0.3209], ["Fe", "4i", 0.2117, 0, 0.8841], ["Ga", "4i", 0.4109, 0, 0.1943]], "relaxed_in": "r²SCAN", "starting_structure": "a calculated one from the Alexandria database"}, "ground_state": {"method": "r²SCAN", "program": "dft", "energy_above_hull_meV_per_atom": 243}, "notes_on_the_results": {"notes": ["By their coarse meshes of k-points, the list's energies can be several meV off.", "The polarisation is averaged over about 0.1 eV, and is negative since it favours the minority spin.", "Another structure of this formula, one built by analogy with a form of YNiGa, in space group Pnma, lies 63 meV per atom below the crystal.", "The magnetic order is undecided, since the lowest states are too close to rank with confidence. One of them has opposed spins and no net moment, and the values are for another.", "This is the lowest state found from 19 collinear starts. The list's distances and energies, per Fe, are from rougher runs with fewer k-points, on the structure relaxed from parallel spins. With the two compared states relaxed and with the full k-points, the best other state lies 0.9 meV per Fe higher. The list leaves out further states, from +28 up."]}}